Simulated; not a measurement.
{"formula": "GeO2", "space_group": "P4_2/mnm", "property": "point defect", "of": {"defect": "Si on Ge's site"}, "method": {"name": "HSE06 supercell at one k-point, with the atoms held where r²SCAN left them after a search in PBEsol, and corrected for its size", "program": "VASP 6.6.1, with our DFT code for the band gap and the permittivities, and pydefect 0.10.1 for the correction", "known_error": "This sort of defect wasn't checked systematically, but donors' levels deeper than 0.1 eV were 0.3 eV from measured ones on average, and anion vacancies' 0.5 eV; it binds localised holes less deeply than our study in r²SCAN, by up to 2 eV in the widest gaps."}, "notes": ["Charges from +2 to −2 were calculated, in a supercell of 96 atoms whose images lie 10.5 Å apart. There, at one mean-value k-point, away from Γ, VASP relaxed 13 defect structures with PBEsol, and then, with r²SCAN, the best at each charge that the defect held. A relaxation stops, often at its first step in the second functional, once it is predicted to gain under 4 meV more in the first or 8 meV in the second, and that gain is counted. One that runs out of steps may have up to 50 meV left. The size correction (after Kumagai and Oba) uses a static permittivity of 10.4 to 14.1 by axis.", "An electron that might trap itself beside it wasn't sought. Only the nearest neighbours are listed, so longer bonds may be left out.", "The remaining notes are on the crystal's structure and ground state.", "The gap in r²SCAN is typically 20 to 30% too narrow, by our tests."], "caution": "Some of these results are doubtful; see the notes after them.", "structure": {"cell": {"a": 4.411, "c": 2.87}, "sites": [["Ge", "2a", 0, 0, 0], ["O", "4f", 0.306, 0.306, 0]], "relaxed_in": "r²SCAN", "starting_structure": "a calculated one from the Materials Project"}, "values": {"host_band_gap_eV": 3.73, "stable_charges": [0], "transition_levels": []}, "ground_state": {"method": "r²SCAN", "program": "our DFT code", "energy_above_hull_meV_per_atom": 0, "magnetic_order": "none"}, "notes_on_the_results": {"notes": ["VASP then ran HSE06 on two of the defect's structures and on the perfect cell, with the atoms held. Those are the states that were stable in r²SCAN or might become so, and the hybrid hasn't tested any other charge. The valence-band top is the perfect cell's highest level, moved by r²SCAN's step from its k-point to the true top, and the gap of 3.7 eV is HSE06's by our DFT code.", "The defect is neutral at every Fermi level, with no level found in the gap. No positive state was found to be stable in the gap (though the crossing (+1/0) lies only 0.16 eV inside the valence band). No negative state was found to be stable in the gap.", "Counting from the valence-band top, the study from r²SCAN's energies, in the same gap, has (+1/0) at 0.21 eV. That study's energy at a charge of +1 isn't plain r²SCAN's, whose self-interaction tends to spread a carrier. The trapped hole's energy is taken from its orbital, as calculated in the same structure without that carrier.", "At a charge of 0, it has 6 O at 1.79 to 1.84 Å, where Ge had 6 O at 1.88 to 1.91 Å.", "HSE06 often makes so wide a gap too narrow, by a few tenths of an eV or, in the widest, by over 2 eV, so levels may lie further from one edge or both than is given, and one just inside the true gap may be missed.", "The remaining notes are on the crystal's structure and ground state.", "The crystal's relaxation began in space group Pnnm with 6 atoms in the primitive cell, and ended within 0.03 Å of the higher symmetry of space group P4_2/mnm."]}, "run_times": {"this_property": ["Our DFT code, r²SCAN single point (6 atoms, 160 k-points): 4 s on 4 vCPUs (AMD EPYC).", "Our DFT code, HSE06 single point (6 atoms, 200 k-points): 8 s on 16 vCPUs (AMD EPYC).", "Our DFT code, r²SCAN single point with band energies (6 atoms, 490 k-points, bands at 4 k-points): 6 s on 4 vCPUs (AMD EPYC).", "Our DFT code, r²SCAN DFPT Γ-point phonons, permittivity and Born charges with their ground state (6 atoms, 250 k-points, further k-points of its own for the field's response): 23 s on 4 vCPUs (AMD EPYC).", "pydefect, finite-size charge corrections, 18 runs: 2 to 4 s each on 4 vCPUs (AMD EPYC), summing to 53 s.", "Its runs, timed or not, include those on the perfect crystal, and the semilocal search for the defect's structures."]}}